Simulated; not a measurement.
{"formula": "CaIrF6·2H2O", "space_group": "P2_1/c", "property": "relaxed structure and formation energy", "method": {"name": "r²SCAN", "program": "Our DFT code, and our DFT code for spin–orbit coupling, in r²SCAN's locally collinear form", "known_error": "On oxides and halides in our tests, it missed measured formation enthalpies by 0.07 eV per atom and volumes by 1% on average. Its competing phases and elements may have used any of our builds. Put on one zero, their energies agreed within 0.13 meV per atom in nine of ten, but about one magnetic run in fifty ended in another state."}, "notes": ["The values with spin–orbit coupling rest on a further run, with no atom moved and the spins started along c. All the others leave it out. In our tests on six compounds, our DFT code and VASP differed by 0.01 eV per atom on average in the coupling's effect on the formation energy.", "The hull is built from a list of measured and predicted phases of these elements, in the same method. Most of those were relaxed by a learned potential and then loosely by DFT, which in a few left the potential's cell as it was.", "In our tests the cohesive energies of 22 transition metals missed by 0.4 eV per atom on average, and a compound carries its elements' errors in proportion.", "The formation energy leaves out zero-point energy, which matters with so much hydrogen.", "A label such as O1 counts that element's sites, in the structure's order.", "Our list of phases has no other structure of this formula, so none was compared.", "The magnetic orders were compared without spin–orbit coupling, which is strong on Ir, and can change which is lowest.", "r²SCAN can choose the wrong magnetic order, or give one to a crystal that really has none."], "caution": "Some of these results are doubtful; see the notes after them.", "values": {"formation_energy_eV_per_atom": -1.978, "energy_above_hull_meV_per_atom": 95, "cohesive_energy_eV_per_atom": 4.09, "band_gap_eV": 0.6, "gap_is_direct": true, "least_direct_gap_eV": 0.6, "density_g_per_cm3": 4.24, "volume_Å3_per_atom": 10.7, "magnetic_order": "antiferromagnetic", "kind_of_order_is_decided_in_this_method": false, "net_moment_μB_per_formula_unit": 0.0, "formation_energy_with_spin_orbit_eV_per_atom": -1.999, "band_gap_with_spin_orbit_eV": 0.8, "dimensions_of_bonding": 3, "is_polar": false, "nearest_neighbours_Å": {"O–H": 0.97, "H–F": 1.7, "Ir–F": 1.91, "Ca–F": 2.29}, "neighbours": {"Ca": "5 F (1 at 2.29, 3 at 2.31 and 1 at 2.41 Å) and 3 O (1 at 2.47, 1 at 2.49 and 1 at 2.57 Å)", "Ir": "6 F at 1.91 to 1.99 Å [IrF₆ octahedron, angles 85 to 95°]", "O1": "2 H at 0.98 Å (106° apart) and 2 Ca at 2.49 and 2.57 Å (Ca–O–Ca 110°)", "O2": "2 H at 0.97 and 0.98 Å (106° apart) and 1 Ca at 2.47 Å", "H1": "1 O at 0.98 Å, facing 1 F at 1.78 Å (O–H···F 155°)", "H2": "1 O at 0.98 Å, facing 1 O at 1.88 Å (O–H···O 167°)", "H3": "1 O at 0.98 Å, facing 1 F at 1.70 Å (O–H···F 170°)", "H4": "1 O at 0.97 Å, facing 1 F at 2.41 Å (O–H···F 134°)", "F1, F2, F4, F5 and F6": "1 Ir at 1.91 to 1.99 Å and 1 Ca at 2.29 to 2.41 Å", "F3": "1 H at 1.70 Å (bonded to another atom) and 1 Ir at 1.98 Å"}, "shortest_distances_of_other_pairs_Å": {"Ca–Ir": 3.96}, "lowest_mixture_of_other_formulas": [{"formula": "Ca(HF2)2", "space_group": "Fddd", "share_of_atoms": 0.5, "formation_energy_eV_per_atom": -2.798, "structure_is_from": "the Materials Project"}, {"formula": "HF", "space_group": "Cmc2_1", "share_of_atoms": 0.286, "formation_energy_eV_per_atom": -1.647, "structure_is_from": "our own calculations"}, {"formula": "IrO2", "space_group": "P4_2/mnm", "share_of_atoms": 0.214, "formation_energy_eV_per_atom": -0.949, "structure_is_from": "the Materials Project"}], "energy_above_that_mixture_meV_per_atom": 95}, "measured": ["Measured at an unlisted temperature: a = 5.905 Å, b = 9.537 Å, c = 11.630 Å and β = 110.82° (Smolentsev et al., Acta Crystallographica C, 2007; COD 2016266). The relaxed volume is 2.1% smaller. In the measured cell, the relaxed fractional coordinates put every atom but H within 0.12 Å of its measured place, and every H within 0.27 Å. A measured place of H is often rough, above all where it was found with X-rays, which hardly see H and put it too near the atom that it is bonded to.", "Measured: volume 10.93 Å³/atom (296 K, diffraction)."], "structure": {"cell": {"a": 5.871, "b": 9.421, "c": 11.571, "beta": 110.61}, "sites": [["Ca", "4e", 0.2191, 0.1783, 0.0496], ["Ir", "4e", 0.1355, 0.5395, 0.2322], ["O", "4e", 0.1997, 0.5812, 0.584], ["O", "4e", 0.4613, 0.7054, 0.0097], ["H", "4e", 0.2267, 0.5946, 0.6716], ["H", "4e", 0.3115, 0.6464, 0.5651], ["H", "4e", 0.3465, 0.65, 0.9426], ["H", "4e", 0.5115, 0.6445, 0.0816], ["F", "4e", 0.0011, 0.6707, 0.3193], ["F", "4e", 0.0024, 0.6475, 0.0835], ["F", "4e", 0.1826, 0.5585, 0.8132], ["F", "4e", 0.2715, 0.0663, 0.8833], ["F", "4e", 0.2758, 0.0943, 0.6518], ["F", "4e", 0.4469, 0.6462, 0.2757]], "relaxed_in": "r²SCAN", "before_relaxation": {"source": "a measured one from the Crystallography Open Database", "space_group": "P2_1/c", "cell": {"a": 5.905, "b": 9.537, "c": 11.63, "beta": 110.82}, "sites": [["Ca", "4e", 0.2076, 0.1859, 0.0469], ["Ir", "4e", 0.1396, 0.5393, 0.2346], ["O", "4e", 0.2077, 0.5763, 0.5856], ["O", "4e", 0.4784, 0.6991, 0.0137], ["H", "4e", 0.232, 0.592, 0.655], ["H", "4e", 0.281, 0.636, 0.561], ["H", "4e", 0.362, 0.672, 0.957], ["H", "4e", 0.498, 0.638, 0.063], ["F", "4e", 0.0009, 0.6693, 0.3194], ["F", "4e", 0.0223, 0.6502, 0.0867], ["F", "4e", 0.168, 0.5569, 0.816], ["F", "4e", 0.2634, 0.0707, 0.884], ["F", "4e", 0.2799, 0.0941, 0.6545], ["F", "4e", 0.4422, 0.644, 0.2841]]}}, "notes_on_the_results": {"notes": ["DFT reaches this structure both by itself and after a learned potential has taken the relaxation's first steps. No distortion of lower symmetry was looked for, except any that an order of spins or orbitals brings, so the crystal may be unstable against one.", "The lowest orders that were compared lie within 1 meV per magnetic atom of each other, so in this method the crystal would order only below about 10 K, if at all, unless other pairs of spins couple more strongly.", "Through its 3 O and 5 F, Ca shares an edge with 1 Ca, and corners with 5 Ir. Through its 6 F, Ir shares corners with 5 Ca.", "The formation energy is relative to fcc Ca, fcc Ir, O₂ molecules, H₂ molecules and F₂ molecules.", "The relaxed crystal is itself among the listed phases, one from the Materials Project, and the Materials Project or the COD lists a sample in its space group.", "The magnetic order is undecided, since the lowest states are too close to rank with confidence.", "The band gap is direct, at the zone-boundary point k = (0.5, 0, 0). Here k is in the reciprocal axes of the conventional cell.", "Without a U, the gap in r²SCAN of a compound with moments on an open d shell can be several times too narrow.", "Spin–orbit coupling takes its largest spin moment from 0.51 to 0.08 μB.", "The two runs' gaps are 0.83 eV with the coupling and 0.63 eV without it, and the gap that is given adds that change to the ground state's own. With the coupling, single spins ended up to 87° from their starting order and axis, so its changes include that.", "With spin–orbit coupling, Ir's spin density can point many ways within each atom, and r²SCAN has no unique form for that. The run with it takes the locally collinear form, which follows the spin's direction at each point. The gap and Ir's spin can depend strongly on that choice, and on the code. The projected form, which is our DFT code's default and takes only the spin along one axis, tends to give narrower gaps, and the multicollinear form wider ones. None is known to be the most accurate. We haven't tested this form's energies or densities of states against another code."]}, "run_times": {"relaxation_and_ground_state": ["The learned potential PET-MAD, first guess at the structure, which DFT may not use (56 atoms): 29 s on 4 vCPUs (AMD EPYC).", "Our DFT code, r²SCAN single point, 22 runs: from 13 s (56 atoms, 45 k-points, light settings) to 1.9 min (56 atoms, 72 k-points, spin-polarised) on 16 vCPUs (AMD EPYC), summing to 15 min.", "Our DFT code, r²SCAN relaxation, 2 runs (56 atoms, spin-polarised): 96 s (16 k-points, 13 steps) and 2.3 min (45 k-points, 12 steps) on 16 vCPUs (AMD EPYC).", "Our DFT code, r²SCAN single point with band energies, 2 runs (56 atoms, 72 k-points, spin-polarised): 2.9 min (bands at 100 k-points) and 3.1 min (bands at 55 k-points) on 16 vCPUs (AMD EPYC).", "Our DFT code, r²SCAN single point with band energies (56 atoms, 24 k-points, bands at 12 k-points, spin-polarised): 56 s on 16 vCPUs (Intel Xeon).", "Our DFT code, r²SCAN+SOC single point with band energies (56 atoms, 24 k-points, bands at 12 k-points, with a search for the band edges over many further k-points): 14 min on 16 vCPUs (Intel Xeon).", "Together these used 11 vCPU-hours."]}}